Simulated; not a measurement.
{"formula": "LiEuBi", "space_group": "Pnma", "property": "orbital make-up of the electronic states", "method": {"name": "r²SCAN+rVV10, with Löwdin's projections of the states", "program": "our DFT code", "known_error": "In our tests on 61 crystals, our DFT code and VASP agreed within 0.05 eV on a centre and 1 point on a share nine times in ten, but another choice of orbitals often changes a share by 10 to 60% of itself, and typically moves a centre by 0.1 eV, or by 0.3 for an early metal's d and 0.7 for a metal's p."}, "notes": ["Our DFT code projects the states on free atoms' orbitals, made orthogonal by Löwdin's method, and our own script averages over energy, so counts and shares are approximate.", "A shell's centre is the mean energy of the middle 80% of its filled states, over all its element's atoms, and its marks are the means around their 10% and 90% points. Its count includes its share of the bonds, so a formally empty shell has one too.", "Energies are from the Fermi level, and states are counted down to −12 eV, or −17 for Eu 5d, Bi 6s and Bi 6p. A shell may have gaps between its marks, so its centre is a mean and needn't be a level. Weight in a distant band can pull a mark far out, and the centre too.", "Densities of states are of both spins, and are converged to about 5%, except beside narrow peaks and in dips. Those at the Fermi level are averaged over about 0.1 eV, so beside a steep edge they take in its tail.", "The rest of the states lies in shells that aren't named, such as most elements' outer s, or in no orbital, as between the atoms. Most metals' empty p shells aren't projected on, so their neighbours' counts and shares take in part of that weight.", "The d shell of Eu is wide enough to take in part of the neighbours' states, so its weight in the filled states and at the Fermi level can be too high.", "These states are calculated without spin–orbit coupling, which would split Bi 6p and Eu 4f.", "The remaining notes are on the crystal's structure and ground state.", "r²SCAN can make the volume of a compound of divalent Eu 5% too small."], "caution": "The crystal's structure or ground state is in some doubt; see the notes after the results.", "structure": {"cell": {"a": 7.923, "b": 4.841, "c": 8.463}, "sites": [["Li", "4c", 0.164, 0.25, 0.077], ["Eu", "4c", 0.0038, 0.25, 0.7116], ["Bi", "4c", 0.2732, 0.25, 0.4078]], "relaxed_in": "r²SCAN+rVV10", "starting_structure": "a calculated one from the Materials Project"}, "values": {"filled_shells": {"Eu 5d": {"electrons_per_atom": 1.5, "centre_eV": null, "lower_mark_eV": null, "upper_mark_eV": -1.1}, "Eu 4f": {"electrons_per_atom": 6.9, "centre_eV": -0.34, "lower_mark_eV": -0.4, "upper_mark_eV": -0.3}, "Bi 6s": {"electrons_per_atom": 1.6, "centre_eV": -10.93, "lower_mark_eV": -11.2, "upper_mark_eV": -10.5}, "Bi 6p": {"electrons_per_atom": 4.1, "centre_eV": -2.42, "lower_mark_eV": -3.6, "upper_mark_eV": -1.5}}, "states_at_the_fermi_level_per_eV_per_atom": 0.11, "mean_states_per_eV_per_atom_in_ranges_from_the_fermi_level": {"−1.5 to 0 eV": 1.65, "−0.3 to 0 eV": 1.7, "0 to 0.3 eV": 0.11, "0 to 1.5 eV": 0.38}, "shares_at_the_fermi_level_percent": {"Eu 4f": 46, "Eu 5d": 39, "Bi 6p": 10, "the rest": 5}, "states_at_the_fermi_level_per_eV_per_atom_of_its_element": {"Eu 5d": 0.12, "Eu 4f": 0.14, "Bi 6s": 0.001, "Bi 6p": 0.032}}, "ground_state": {"method": "r²SCAN+rVV10", "program": "our DFT code", "energy_above_hull_meV_per_atom": 0, "magnetic_order": "ferromagnetic"}, "notes_on_the_results": {"notes": ["Part of Eu 5d lies far down, among the s bands, which pull its lower mark down to −9.8 eV, and can pull its centre too, which comes out at −3.01 eV, so neither is given as a value.", "Within 1.5 eV of the Fermi level the density of states, per eV and atom and averaged over about 0.1 eV, is highest (10.87) at −0.35 eV. It stays above half of that from −0.42 to −0.23 eV. Within 1.5 eV of the Fermi level it is lowest (0.020) at −0.70 eV.", "The remaining notes are on the crystal's structure and ground state.", "r²SCAN puts europium's filled 4f states too high, which often closes a gap, and then makes its magnetic order unreliable. In that functional the crystal's electrons nearly fill whole bands, so the real one may well be a semiconductor.", "Spin–orbit coupling takes the ground state's density of states at the Fermi level from 0.11 to 0.42 per eV per atom.", "r²SCAN+rVV10 can choose the wrong magnetic order in a metal."]}, "run_times": {"this_property": ["Our DFT code, r²SCAN+rVV10 single point with density of states (12 atoms, 200 k-points, 1,008-point k-mesh for the density of states, spin-polarised): 2.6 min on 16 vCPUs (AMD EPYC)."]}}